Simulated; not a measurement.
{"formula": "BaPdCuIn", "space_group": "R3m", "property": "plasma frequency and Fermi velocity", "method": {"name": "r²SCAN", "program": "The DFT code and BoltzTraP2 26.3.1", "known_error": "In our tests on 28 metals, its plasma frequencies missed the measured ones by 13% in the median and were mostly too high, most of all in the magnets Fe and FeSn, at 1.7 and 2.6 times the measured."}, "notes": ["BoltzTraP2 interpolated the bands from 550 irreducible k-points. The sums over the Fermi surface are at 300 K, without spin–orbit coupling. The plasma frequency is Drude's, unscreened. All electrons are taken to have one mean free path λ, which isn't calculated. Correlations that make electrons heavier are left out."], "structure": {"cell": {"a": 4.622, "c": 16.728}, "sites": [["Ba", "3a", 0, 0, 0], ["Pd", "3a", 0, 0, 0.1897], ["Cu", "3a", 0, 0, 0.813], ["In", "3a", 0, 0, 0.5024]], "relaxed_in": "r²SCAN", "starting_structure": "a calculated one from the Alexandria database"}, "values": {"plasma_frequency_eV": 5.01, "rms_fermi_velocity_1e5_m_per_s": 6.6, "resistivity_times_mean_free_path_1e-16_ohm_m2": 14.6, "lowest_plasma_frequency_eV": 2.4, "highest_plasma_frequency_eV": 5.9, "resistivity_times_mean_free_path_along_best_axis_1e-16_ohm_m2": 11.1, "resistivity_times_mean_free_path_along_worst_axis_1e-16_ohm_m2": 39.6}, "ground_state": {"method": "r²SCAN", "program": "dft", "energy_above_hull_meV_per_atom": 66, "magnetic_order": "none"}, "notes_on_the_results": {"notes": ["The plasma frequency is 5.90 eV in the ab plane and 2.40 along c, with a root mean square of 5.01. On their own k-mesh, these sums have 0.57 states per eV and atom at the Fermi level.", "The resistivity times λ is 11.1 × 10⁻¹⁶ Ω m² in the ab plane and 39.6 along c, with a harmonic mean of 14.6."]}, "run_times": {"this_property": ["r²SCAN single point with band energies, 4 runs (4 atoms, 500 k-points): from 18 s (bands at 80 k-points) to 34 s (bands at 320 k-points) on 4 vCPUs (AMD EPYC), summing to 1.7 min.", "r²SCAN single point with band energies (4 atoms, 500 k-points, bands at 550 k-points): 10 s on 16 vCPUs (AMD EPYC).", "BoltzTraP2, band interpolation and Boltzmann transport, 3 runs (4 atoms, 3 bands): from 7 s (208 irreducible k-points) to 10 s (550 irreducible k-points) on 4 vCPUs, summing to 25 s.", "Together these used 11 vCPU-minutes."]}}